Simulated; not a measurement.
{"formula": "K2Pb2Te2S", "space_group": "C2/m", "property": "refractive index and optical absorption", "method": {"name": "r²SCAN with spin–orbit coupling, by independent particles, with the shift that would give HSE06's gap without the coupling, and without excitons, local fields or phonons", "program": "dft", "known_error": "In our tests it missed 15 measured gaps of compounds of Tl, Pb or Bi by 0.4 eV on average, mostly too low, and eight refractive indices were 4% too high."}, "notes": ["Each transition is smeared by 0.1 eV, which limits how well an onset is placed.", "The remaining notes are on the crystal's structure and ground state.", "Without spin–orbit coupling, the gap in r²SCAN+rVV10 of a compound of Pb, Bi or Po can be far wider than the real one, as it is in PbTe and Bi₂Te₃.", "With spin–orbit coupling a gap in r²SCAN+rVV10 is usually too narrow, so it needn't be nearer the real one than the gap without."], "values": {"refractive_index_at_long_wavelengths": 2.98, "electronic_permittivity": 8.89, "refractive_index_at_589_nm": 2.89, "refractive_index_at_589_nm_by_polarisation": {"nearly perpendicular to the ab plane": 2.72, "along b": 2.85, "at 5° from a": 3.13}, "birefringence_at_long_wavelengths": 0.617, "birefringence_at_589_nm": 0.412, "abbe_number": null, "onset_of_direct_absorption_at_1_per_μm_eV": 1.11, "onset_above_band_gap_eV": 0.35, "onset_of_direct_absorption_at_10_per_μm_eV": 1.73, "direct_absorption_at_589_nm_per_μm": 15, "efficiency_of_an_ideal_solar_cell_0.5_μm_thick_by_direct_absorption_percent": 19.3}, "structure": {"cell": {"a": 16.019, "b": 4.705, "c": 7.638, "beta": 116.41}, "sites": [["K", "4i", 0.4748, 0, 0.2445], ["Pb", "4i", 0.1906, 0, 0.2538], ["Te", "4i", 0.158, 0, 0.6189], ["S", "2a", 0, 0, 0]], "relaxed_in": "r²SCAN+rVV10", "starting_structure": "a calculated one from the Alexandria database"}, "ground_state": {"method": "r²SCAN+rVV10", "program": "dft", "energy_above_hull_meV_per_atom": 89, "magnetic_order": "none"}, "notes_on_the_results": {"notes": ["Every transition is moved up by 0.23 eV, which without the coupling would make the least direct gap 1.54 eV, as in HSE06. The coupling narrows r²SCAN's least direct gap by 0.44 eV, to 0.88 eV, which the shift makes 1.11 eV. It narrows r²SCAN's band gap by 0.46 eV, and the same change turns the 1.22 eV in HSE06 into 0.76 eV.", "All polarisations reach 1 per μm together, at 1.11 eV.", "Up to 8 eV, the mean ε₂, smoothed by 0.1 eV, has peaks of 5.1 at 1.9 eV, 10 at 3.4 eV and 11 at 4.1 eV.", "Light of 589 nm lies above the direct gap, so the index there is the real part of a complex one, which we haven't tested and which can change fast with the wavelength. The mean index doesn't rise from 656 nm to 486, where it is 3.23 and 3.20, so it has no Abbe number.", "Sunlight (AM1.5G) offers 56.9 mA/cm² above the band gap of 0.76 eV, of which a film 500 nm thick on a mirror, with no reflection at its front, absorbs 44.0 by direct transitions. With only the radiative loss of a perfect absorber with that gap, a film's efficiency would be 19.3%.", "Without the coupling, by the same functional and shift, absorption would reach 1 per μm at 1.58 eV, which is 0.36 eV above its band gap of 1.22 eV; the spread between polarisations would be 0.34 eV; at 589 nm the absorption would be 19 per μm and the index 3.58; a film's efficiency would be 21.8%."]}, "run_times": {"this_property": ["r²SCAN single point, 2 runs (7 atoms): 10 s (45 k-points) and 20 s (144 k-points) on 4 vCPUs (Intel Xeon).", "r²SCAN single point with band energies, 4 runs (7 atoms, 45 k-points): from 15 s (bands at 19 k-points) to 26 s (bands at 61 k-points) on 4 vCPUs (Intel Xeon), summing to 77 s.", "HSE06 single point with band energies (7 atoms, 72 k-points, bands at 7 k-points): 28 s on 16 vCPUs (Intel Xeon).", "r²SCAN+SOC single point with band energies (7 atoms, 45 k-points, with a search for the band edges over many further k-points): 12 s on 16 vCPUs (Intel Xeon).", "r²SCAN+SOC single point with independent-particle optics (7 atoms, 225 k-points, 1,800-point k-mesh for the optics, 174 bands): 3.0 min on 16 vCPUs (AMD EPYC).", "r²SCAN single point with independent-particle optics (7 atoms, 225 k-points, 1,800-point k-mesh for the optics, 87 bands): 61 s on 16 vCPUs (Intel Xeon).", "r²SCAN single point with independent-particle optics (7 atoms, 64 k-points, 32-point k-mesh for the optics, 87 bands, k·p interpolation between the k-points): 75 s on 4 vCPUs (Intel Xeon).", "Together these used 87 vCPU-minutes."]}}